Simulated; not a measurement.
{"formula": "SrMg2BiSb", "space_group": "P3m1", "property": "orbital make-up of the electronic states", "method": {"name": "r²SCAN+rVV10, with Löwdin's projections of the states", "program": "our DFT code", "known_error": "In our tests on 61 crystals, our DFT code and VASP agreed within 0.05 eV on a centre and 1 point on a share nine times in ten, but another choice of orbitals often changes a share by 10 to 60% of itself, and typically moves a centre by 0.1 eV, or by 0.3 for an early metal's d and 0.7 for a metal's p."}, "notes": ["Our DFT code projects the states on free atoms' orbitals, made orthogonal by Löwdin's method, and our own script averages over energy, so counts and shares are approximate.", "A shell's centre is the mean energy of the middle 80% of its filled states, over all its element's atoms, and its marks are the means around their 10% and 90% points. Its count includes its share of the bonds, so a formally empty shell has one too.", "Energies are from the valence-band top, and states are counted down to −17 eV. A shell may have gaps between its marks, so its centre is a mean and needn't be a level. Weight in a distant band can pull a mark far out, and the centre too.", "The shares of the highest filled and the lowest empty state are means over any states that are degenerate with them. Those within 0.3 eV can differ, since a flatter band nearby can outweigh that state.", "The rest of the states lies in shells that aren't named, such as most elements' outer s, or in no orbital, as between the atoms. Most metals' empty p shells aren't projected on, so their neighbours' counts and shares take in part of that weight.", "The empty d shell of Sr is projected on for the shares, and not for the counts.", "The d shell of Sr is wide enough to take in part of the neighbours' states, so its weight in the filled states can be too high.", "These states are calculated without spin–orbit coupling, which would split Bi 6p and Sb 5p.", "The remaining notes are on the crystal's structure and ground state.", "Without spin–orbit coupling, the gap in r²SCAN+rVV10 of a compound of Pb, Bi or Po can be far wider than the real one, as it is in PbTe and Bi₂Te₃.", "With spin–orbit coupling a gap in r²SCAN+rVV10 is usually too narrow, so it needn't be nearer the real one than the gap without."], "structure": {"cell": {"a": 4.753, "c": 7.875}, "sites": [["Sr", "1a", 0, 0, 0], ["Mg", "1b", "1/3", "2/3", 0.3668], ["Mg", "1c", "2/3", "1/3", 0.6203], ["Bi", "1b", "1/3", "2/3", 0.743], ["Sb", "1c", "2/3", "1/3", 0.2532]], "relaxed_in": "r²SCAN+rVV10", "starting_structure": "a calculated one from the Open Quantum Materials Database"}, "values": {"filled_shells": {"Bi 6s": {"electrons_per_atom": 1.8, "centre_eV": -10.43, "lower_mark_eV": -10.7, "upper_mark_eV": -9.0}, "Bi 6p": {"electrons_per_atom": 5.0, "centre_eV": -1.8, "lower_mark_eV": -3.5, "upper_mark_eV": -0.7}, "Sb 5s": {"electrons_per_atom": 1.8, "centre_eV": -8.95, "lower_mark_eV": -9.2, "upper_mark_eV": -7.2}, "Sb 5p": {"electrons_per_atom": 5.0, "centre_eV": -1.99, "lower_mark_eV": -3.6, "upper_mark_eV": -0.9}}, "shares_within_0.3_eV_of_the_valence_band_top_percent": {"Bi 6p": 58, "Sb 5p": 35, "Sr 4d": 5, "the rest": 3}, "shares_within_0.3_eV_of_the_conduction_band_bottom_percent": {"Sr 4d": 55, "Sb 5p": 4, "Bi 6p": 3, "Sb 5s": 1, "Bi 6s": 1, "the rest": 37}, "shares_of_the_highest_filled_state_percent": {"Bi 6p": 63, "Sb 5p": 35, "Sr 4d": 1, "the rest": 2}, "shares_of_the_lowest_empty_state_percent": {"Sr 4d": 56, "Sb 5p": 3, "Bi 6p": 3, "Sb 5s": 1, "Bi 6s": 1, "the rest": 36}}, "ground_state": {"method": "r²SCAN+rVV10", "program": "our DFT code", "energy_above_hull_meV_per_atom": 2, "magnetic_order": "none"}, "run_times": {"this_property": ["Our DFT code, r²SCAN+rVV10 single point with density of states, 2 runs (5 atoms, 144 k-points, 1,372-point k-mesh for the density of states): 13 s each on 16 vCPUs (AMD EPYC).", "Of these, the runs added for the analysis of the shells (methods run: r²SCAN+rVV10) used 3.5 vCPU-minutes.", "Of these, the runs added for the analysis of the band edges (methods run: r²SCAN+rVV10) used 3.5 vCPU-minutes.", "A calculation may also rest on runs that weren't added for it."]}}